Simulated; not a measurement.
{"formula": "AgCrS2", "space_group": "R3m", "property": "vacancy", "of": {"defect": "Ag vacancy", "charge": 0}, "method": {"name": "r²SCAN supercell, relaxed in a fixed cell", "program": "dft", "known_error": "In 25 pure metals the vacancy's energy was 0.3 eV from the measured one on average and up to 1.1 eV off, and five vacancies other than O's in compounds with a gap were 0.2 to 1.1 eV too low; no alloy or metallic compound was checked, and of magnetic compounds only two oxides, whose O vacancies were 0.3 and 0.9 eV too high."}, "notes": ["It is in an antiferromagnetic supercell of 72 atoms that repeats every 10.6 Å.", "In the compound the chemical potential of Ag is at most its element's, and wherever it is lower, the vacancy costs less by as much.", "This functional tends to spread holes that may really be localised, with a distortion and a deep level, and no starting structure was made to localise a single one.", "Only the neutral defect was calculated, though in a crystal with a gap a charged one may cost less.", "The remaining notes are on the crystal's structure and ground state.", "A real form can lie above another if it is made at high pressure or temperature. DFT can also misrank two forms, as r²SCAN puts rutile above anatase, and hcp Co above bcc.", "r²SCAN can choose the wrong magnetic order, or give one to a crystal that really has none."], "caution": "Some of these results are doubtful; see the notes after them.", "structure": {"cell": {"a": 3.529, "c": 20.387}, "sites": [["Ag", "3a", 0, 0, 0], ["Cr", "3a", 0, 0, 0.1537], ["S", "3a", 0, 0, 0.4206], ["S", "3a", 0, 0, 0.8816]], "relaxed_in": "r²SCAN", "starting_structure": "a measured one from the Crystallography Open Database"}, "values": {"formation_energy_with_its_atom_put_in_its_element_eV": 0.7, "the_same_with_no_atom_moved_eV": 0.79, "element_as": "fcc Ag (space group Fm-3m)", "change_of_net_moment_muB": null}, "ground_state": {"method": "r²SCAN", "program": "dft", "energy_above_hull_meV_per_atom": 13, "magnetic_order": "antiferromagnetic"}, "notes_on_the_results": {"notes": ["Relaxing moves the nearest atoms: 4 S by 0.01 Å inwards on average.", "It has a net moment of 0.07 μB. This cell's electrons don't divide between the spins in whole numbers, as a lone defect's would, so its moment is unsure. The crystal's gap in r²SCAN is 1.44 eV, and the vacancy leaves 1.0 holes in the valence band or near it. Electrons or holes crowd the band of so small a cell, and an estimate of that, 0.03 eV, has been taken off the energy.", "A learned potential (PET-OMat) finds the crystal itself ready to distort, which may be its own error, so DFT started from the undistorted crystal. Other minima weren't looked for, and one may be lower.", "The remaining notes are on the crystal's structure and ground state.", "The crystal lies 13 meV per atom above another structure of this formula, one built by analogy with a form of AuCrS₂, in space group R-3m.", "Without a U, the gap in r²SCAN of a compound with moments on an open d shell can be several times too narrow."]}, "run_times": {"this_property": ["The learned potential PET-OMat, relaxations of a supercell with a vacancy (71 atoms, 1 defect position): 97 s on 16 vCPUs (AMD EPYC).", "r²SCAN relaxation in a fixed cell, 2 runs (6 k-points, spin-polarised, 6 steps): 89 s (71 atoms) and 96 s (72 atoms) on 16 vCPUs (Intel Xeon).", "r²SCAN single point, 4 runs (spin-polarised): from 31 s (71 atoms, 6 k-points) to 71 s (72 atoms, 18 k-points) on 16 vCPUs, summing to 3.4 min.", "r²SCAN single point, 2 runs (8 atoms, spin-polarised): 11 s (54 k-points) and 18 s (162 k-points) on 4 vCPUs (Intel Xeon).", "Together these used 2.2 vCPU-hours.", "Its runs, timed or not, include those on the perfect crystal, but not any shared ones behind its element's energy."]}}